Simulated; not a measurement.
{"formula": "Li2Eu5O8", "space_group": "C2/m", "property": "Bader charges", "method": {"name": "r²SCAN, with Bader's analysis of the density", "program": "our DFT code", "known_error": "In our tests on over 100 crystals, our DFT code's and VASP's mean charges of an element differed by 0.01 e in the median, and by about 0.3 e at most, in perchlorates, where our DFT code's match a calculation with all the electrons."}, "notes": ["Sites are numbered by element in the order of the structure's list, and are given only where an element's atoms differ by 0.05 e or more.", "A Bader charge is not an oxidation state: in a salt it's usually smaller, and in an alloy it also counts how the atoms share the space.", "Our own script averages the atoms' charges, and gives any maximum of the density on a bond between two like atoms of a non-metal or metalloid to those atoms.", "Electrons between the atoms, as in an electride, count as an atom's unless the density has a maximum there.", "The remaining notes are on the crystal's structure and ground state.", "r²SCAN can make the volume of a compound of divalent Eu 5% too small.", "r²SCAN can choose the wrong magnetic order in a metal."], "caution": "The crystal's structure or ground state is in some doubt; see the notes after the results.", "values": {"mean_charges_e": {"Li": 0.87, "Eu": 1.93, "O": -1.43}, "charges_of_unlike_sites_e": {"Eu1": 1.82, "Eu2": 1.95, "Eu3": 1.97, "O1": -1.34, "O2": -1.45, "O3": -1.45, "O4": -1.46}, "mean_basin_volumes_Å3": {"Li": 2.7, "Eu": 15.7, "O": 14.2}}, "structure": {"cell": {"a": 13.471, "b": 3.493, "c": 9.635, "beta": 119.56}, "sites": [["Li", "4i", 0.3089, 0, 0.7369], ["Eu", "2a", 0, 0, 0], ["Eu", "4i", 0.1098, 0, 0.4351], ["Eu", "4i", 0.3332, 0, 0.1857], ["O", "4i", 0.0809, 0, 0.6573], ["O", "4i", 0.2657, 0, 0.3829], ["O", "4i", 0.319, 0, 0.9353], ["O", "4i", 0.4592, 0, 0.7745]], "relaxed_in": "r²SCAN", "starting_structure": "a calculated one from the Materials Project"}, "ground_state": {"method": "r²SCAN", "program": "our DFT code", "energy_above_hull_meV_per_atom": 14, "magnetic_order": "ferromagnetic"}, "notes_on_the_results": {"notes": ["The remaining notes are on the crystal's structure and ground state.", "Its Eu has a moment of about 6 μB, which marks it as trivalent, or nearly so. The real trivalent ion has no moment in its ground state, since its orbital moment, which is left out here, cancels its spin. r²SCAN also puts its one empty majority-spin 4f level at or just above the Fermi level, which closes any real gap or makes it far too narrow.", "r²SCAN puts europium's filled 4f states too high, which often closes a gap, and then makes its magnetic order unreliable. In that functional the crystal's electrons nearly fill whole bands, so the real one may well be a semiconductor."]}, "run_times": {"this_property": ["Our DFT code, r²SCAN single point with Bader charges (15 atoms, 450 k-points, spin-polarised): 2.3 min on 16 vCPUs (AMD EPYC)."]}}